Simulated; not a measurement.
{"formula": "Y2Fe2Rh3B4", "space_group": "Fmmm", "property": "orbital make-up of the electronic states", "method": {"name": "r²SCAN, with Löwdin's projections of the states", "program": "our DFT code", "known_error": "In our tests on 61 crystals, our DFT code and VASP agreed within 0.05 eV on a centre and 1 point on a share nine times in ten, but another choice of orbitals often changes a share by 10 to 60% of itself, and typically moves a centre by 0.1 eV, or by 0.3 for an early metal's d and 0.7 for a metal's p."}, "notes": ["Our DFT code projects the states on free atoms' orbitals, made orthogonal by Löwdin's method, and our own script averages over energy, so counts and shares are approximate.", "A shell's centre is the mean energy of the middle 80% of its filled states, over all its element's atoms, and its marks are the means around their 10% and 90% points. Its count includes its share of the bonds, so a formally empty shell has one too.", "Energies are from the Fermi level, and states are counted down to −12 eV, or −17 for Y 4d and B 2p. A shell may have gaps between its marks, so its centre is a mean and needn't be a level. Weight in a distant band can pull a mark far out, and the centre too.", "Densities of states are of both spins, and are converged to about 5%, except beside narrow peaks and in dips. Those at the Fermi level are averaged over about 0.1 eV, so beside a steep edge they take in its tail.", "The rest of the states lies in shells that aren't named, such as most elements' outer s, or in no orbital, as between the atoms. Most metals' empty p shells aren't projected on, so their neighbours' counts and shares take in part of that weight.", "The d shell of Y is wide enough to take in part of the neighbours' states, so its weight in the filled states and at the Fermi level can be too high.", "The remaining notes are on the crystal's structure and ground state.", "r²SCAN puts the magnetic metals Cr, Fe and Co too low in energy beside many of their compounds, so one that has been made can seem unstable, most of all where that element is among its competing phases.", "r²SCAN can give a metal moments that are too large, or that the real one lacks, and can choose the wrong order."], "structure": {"cell": {"a": 5.299, "b": 9.724, "c": 11.282}, "sites": [["Y", "8i", 0, 0, 0.3563], ["Fe", "8e", 0.25, 0.25, 0], ["Rh", "4a", 0, 0, 0], ["Rh", "8f", 0.25, 0.25, 0.25], ["B", "16m", 0, 0.1635, 0.1262]], "relaxed_in": "r²SCAN", "starting_structure": "a calculated one from the Open Quantum Materials Database"}, "values": {"filled_shells": {"Y 4d": {"electrons_per_atom": 1.9, "centre_eV": -2.93, "lower_mark_eV": -7.3, "upper_mark_eV": -0.4}, "Fe 3d": {"electrons_per_atom": 6.7, "centre_eV": -2.78, "lower_mark_eV": -5.0, "upper_mark_eV": -1.0}, "Rh 4d": {"electrons_per_atom": 8.2, "centre_eV": -3.88, "lower_mark_eV": -6.6, "upper_mark_eV": -1.7}, "B 2p": {"electrons_per_atom": 2.5, "centre_eV": -4.06, "lower_mark_eV": -6.4, "upper_mark_eV": -1.2}}, "states_at_the_fermi_level_per_eV_per_atom": 0.37, "mean_states_per_eV_per_atom_in_ranges_from_the_fermi_level": {"−1.5 to 0 eV": 0.45, "−0.3 to 0 eV": 0.37, "0 to 0.3 eV": 0.41, "0 to 1.5 eV": 0.57}, "shares_at_the_fermi_level_percent": {"Y 4d": 28, "Fe 3d": 22, "Rh 4d": 21, "B 2p": 19, "the rest": 9}, "states_at_the_fermi_level_per_eV_per_atom_of_its_element": {"Y 4d": 0.58, "Fe 3d": 0.46, "Rh 4d": 0.29, "B 2p": 0.19}}, "ground_state": {"method": "r²SCAN", "program": "our DFT code", "energy_above_hull_meV_per_atom": 74, "magnetic_order": "antiferromagnetic"}, "notes_on_the_results": {"notes": ["Within 1.5 eV of the Fermi level the density of states, per eV and atom and averaged over about 0.1 eV, is highest (0.76) at +1.10 eV. Within 1.5 eV of the Fermi level it is lowest (0.30) at −0.50 eV."]}, "run_times": {"this_property": ["Our DFT code, r²SCAN single point with density of states (22 atoms, 256 k-points, 1,372-point k-mesh for the density of states, spin-polarised): 71 s on 16 vCPUs (AMD EPYC)."]}}